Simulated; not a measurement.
{"material": "VSi₂ on 3C-SiC(110)", "family": "contacts to silicon carbide", "design": {"semiconductor": "3C-SiC", "face": "(110)", "contact": "VSi2"}, "name": "VSi₂ on 3C-SiC(110)", "semiconductor": "3C-SiC", "semiconductor_face": "(110)", "contact": "VSi2", "contact_structure": "CrSi₂ type", "contact_space_group": "P6_222", "spin": "none, so any magnetic order is left out", "terminating_element": null, "segregated_element": null, "method": "Periodic cells of alternating semiconductor and contact, each with two interfaces and its own orientation of the contact, which takes the strain. The learned potential PET-MAD chose each cell's endings and arrangement. Our DFT code then relaxed all but the semiconductor's middle in r²SCAN (PAW, 480 eV). A barrier joins r²SCAN's Fermi level to the bulk's HSE06 band edges through the electrostatic potential in that middle, with spin–orbit coupling in the valence edge. It and the interface energy are means of the cell's two interfaces. The interface energy is against the bulk semiconductor and the strained contact, whose strain energy is the learned potential's, at the chemical potentials given, which are in the middle of any range that is left free, and against the pure element for any added atoms. That with no reservoir has each cell at the potentials that favour it least, of those that the two crystals allow. A relaxation has settled once its forces are under 0.12 eV/Å and the next step promises under 0.03 eV, or once they are under 0.35 eV/Å and two steps have gained under 0.03 eV.", "check_against_measurements": {"summary": "This method failed its comparison with measurements on such contacts. Against 8 published barriers of cleanly laid or reacted contacts on bare 6H-SiC, it was 0.39 eV off (root mean square), and 0.18 eV too high on average. Seven more, on oxygen-covered 3C-SiC, were 0.71 eV too low. Over all 15, the difference between two contacts was 0.51 eV off, which is worse than the 0.41 eV of predicting none, and had the right sign in only 12 of 23 pairs that differ by 0.2 eV or more. Most compounds, and interface energies, are unchecked. The calculated gaps are 0.11 to 0.14 eV under the measured ones in Hara's thesis (Kyoto University). So these values are this method's, and aren't known to be a real contact's.", "properties": {}}, "notes": ["every interface is clean and at 0 K; the search lets the outer 3 to 4 Å of each crystal mix, which for a reactive metal can take up most or all of the contact, as that may be only 11 Å thick", "the search is short and can miss the lowest arrangement, and the barriers have no image lowering or band bending", "the k-mesh is shifted to leave out the zone's centre, so states at a band's very edge aren't sampled; a negative barrier means that the Fermi level lies in the band, and its size is rough", "VASP supplied the band edges' small steps from the k-mesh to the true extrema, and the spin–orbit shift"], "electron_barrier_eV": 0.61, "hole_barrier_eV": 1.61, "hse06_band_gap_eV": 2.22, "interface_energy_J_per_m2": 2.65, "interface_energy_with_no_reservoir_J_per_m2": 2.83, "values_are": "means over the cells", "cells_without_a_result": 0, "barrier_standard_error_eV": 0.16, "barrier_standard_error_is": "from the 0.27 eV by which such a contact's cells usually scatter", "chemical_potentials_against_the_elements_eV": {"Si": -0.35, "C": -0.36, "V": -0.7}, "cells": [{"contact_face": "(10-10)", "contact_strains_percent": [-2.6, -3.9], "area_angstrom2": 53.6, "formula": "C64Si100V20", "electron_barrier_eV": 0.72, "hole_barrier_eV": 1.51, "interface_energy_J_per_m2": 2.43, "k_mesh": [4, 4, 1], "largest_force_eV_per_angstrom": 0.03, "relaxation_settled": true, "thickest_mixed_layer_angstrom": 0.0, "contact_atoms": 56, "contact_atoms_over_3.6_angstrom_from_the_semiconductors": 40, "structure_from_the_learned_potential": {"lattice_angstrom": [[6.157, 4.354, 0.0], [-6.157, 4.354, 0.0], [-3.252, -0.013, 37.961]], "species": ["Si", "Si", "V", "V", "V", "V", "Si", "Si", "Si", "Si", "Si", "Si", "V", "V", "C", "C", "Si", "Si", "Si", "Si", "C", "C", "Si", "Si", "C", "C", "Si", "Si", "C", "C", "C", "C", "Si", "Si", "Si", "Si", "C", "C", "Si", "Si", "C", "C", "C", "C", "Si", "Si", "Si", "C", "Si", "C", "Si", "C", "Si", "C", "Si", "C", "Si", "C", "Si", "C", "Si", "C", "Si", "C", "Si", "C", "Si", "C", "Si", "C", "Si", "C", "Si", "C", "Si", "C", "Si", "C", "Si", "C", "Si", "C", "Si", "C", "Si", "C", "Si", "C", "Si", "C", "Si", "C", "Si", "C", "Si", "C", "Si", "C", "Si", "C", "Si", "C", "Si", "C", "Si", "C", "Si", "C", "Si", "C", "Si", "Si", "C", "C", "C", "Si", "Si", "C", "C", "C", "Si", "Si", "Si", "Si", "C", "C", "C", "C", "Si", "Si", "C", "C", "Si", "Si", "C", "C", "Si", "Si", "Si", "Si", "C", "C", "V", "V", "Si", "Si", "Si", "Si", "Si", "Si", "V", "V", "V", "V", "Si", "Si", "Si", "Si", "Si", "Si", "V", "V", "Si", "Si", "Si", "Si", "Si", "Si", "V", "V", "V", "V", "Si", "Si", "Si", "Si", "Si", "Si", "V", "V", "Si", "Si", "Si", "Si"], "cartesian_positions_angstrom": [[-5.32, 4.53, -15.7], [0.838, 4.53, -15.7], [-3.242, 5.631, -15.063], [2.915, 5.631, -15.063], [-1.247, 7.804, -15.054], [-1.247, 3.45, -15.054], [0.865, 2.341, -14.274], [0.865, 6.694, -14.274], [-1.282, 5.593, -13.663], [-1.282, 1.24, -13.663], [2.982, 3.567, -13.535], [-3.175, 3.567, -13.536], [-5.402, 4.492, -13.06], [0.756, 4.493, -13.06], [3.045, 3.198, -11.627], [-3.112, 3.198, -11.627], [1.475, 6.482, -11.531], [1.474, 2.128, -11.531], [-1.478, 6.574, -11.526], [-1.478, 2.22, -11.526], [0.028, 7.672, -11.515], [0.028, 3.319, -11.515], [-3.08, 4.345, -10.072], [3.077, 4.345, -10.072], [-1.543, 5.441, -10.021], [-1.543, 1.087, -10.02], [0.002, 0.008, -9.991], [0.002, 4.362, -9.991], [1.545, 5.426, -9.973], [-4.612, 5.426, -9.972], [-3.075, 3.271, -8.499], [3.082, 3.27, -8.5], [-1.543, 6.53, -8.472], [-1.544, 2.177, -8.472], [1.544, 6.537, -8.462], [1.544, 2.184, -8.462], [-0.003, 7.616, -8.458], [-0.003, 3.262, -8.458], [-3.078, 4.356, -6.943], [3.079, 4.355, -6.943], [-1.541, 5.442, -6.932], [-1.542, 1.089, -6.932], [1.54, 5.442, -6.926], [1.54, 1.088, -6.926], [-0.002, 0.0, -6.925], [-0.001, 4.354, -6.925], [1.54, 6.531, -5.388], [-0.0, 3.265, -5.385], [-1.54, 6.531, -5.39], [-3.079, 3.268, -5.396], [-1.541, 2.178, -5.39], [3.079, 3.268, -5.396], [1.54, 2.178, -5.388], [-0.0, 7.619, -5.385], [-3.079, 4.354, -3.848], [1.539, 5.442, -3.848], [0.0, 0.0, -3.848], [-1.539, 5.442, -3.848], [0.0, 4.354, -3.848], [-1.539, 1.088, -3.848], [3.079, 4.354, -3.848], [1.539, 1.088, -3.848], [-1.539, 6.531, -2.309], [-3.079, 3.265, -2.309], [1.539, 2.177, -2.309], [0.0, 7.619, -2.309], [1.539, 6.531, -2.309], [0.0, 3.265, -2.309], [-1.539, 2.177, -2.309], [3.079, 3.265, -2.309], [-6.157, 4.354, -0.77], [-1.539, 5.442, -0.77], [3.079, 4.354, -0.77], [1.539, 1.088, -0.77], [-3.079, 4.354, -0.77], [1.539, 5.442, -0.77], [0.0, 4.354, -0.77], [-1.539, 1.088, -0.77], [1.539, 2.177, 0.77], [0.0, 7.619, 0.77], [-1.539, 2.177, 0.77], [3.079, 3.265, 0.77], [-1.539, 6.531, 0.77], [-3.079, 3.265, 0.77], [1.539, 6.531, 0.77], [0.0, 3.265, 0.77], [3.079, 4.354, 2.309], [1.539, 1.088, 2.309], [0.0, 4.354, 2.309], [-1.539, 1.088, 2.309], [-6.157, 4.354, 2.309], [-1.539, 5.442, 2.309], [-3.079, 4.354, 2.309], [1.539, 5.442, 2.309], [-1.539, 2.177, 3.848], [3.079, 3.265, 3.848], [1.539, 6.531, 3.848], [0.0, 3.265, 3.848], [1.539, 2.177, 3.848], [0.0, 7.619, 3.848], [-1.539, 6.531, 3.848], [-3.079, 3.265, 3.848], [0.002, 4.354, 5.39], [-1.538, 1.088, 5.385], [-3.079, 4.354, 5.388], [1.54, 5.444, 5.396], [3.078, 4.354, 5.388], [-4.617, 5.444, 5.396], [0.002, -0.0, 5.39], [-1.539, 5.441, 5.385], [-1.538, 6.529, 6.925], [-1.538, 2.176, 6.925], [3.078, 3.264, 6.925], [-3.079, 3.264, 6.926], [0.002, 3.264, 6.931], [1.54, 6.53, 6.944], [1.54, 2.177, 6.944], [0.002, 7.617, 6.931], [-1.536, 5.436, 8.457], [-1.535, 1.082, 8.456], [3.074, 4.358, 8.463], [-3.084, 4.358, 8.463], [0.004, 4.35, 8.474], [0.005, -0.004, 8.473], [1.536, 5.444, 8.5], [1.536, 1.091, 8.501], [3.072, 3.244, 9.971], [-3.085, 3.244, 9.971], [-1.542, 6.534, 9.992], [-1.542, 2.18, 9.992], [0.003, 3.259, 10.021], [0.003, 7.614, 10.021], [1.54, 6.519, 10.073], [1.54, 2.165, 10.074], [-1.569, 1.131, 11.513], [-1.569, 5.485, 11.513], [-0.061, 4.391, 11.526], [-0.061, 0.037, 11.527], [3.142, 4.296, 11.53], [-3.015, 4.296, 11.53], [-4.582, 5.374, 11.632], [1.575, 5.374, 11.631], [-2.332, 2.294, 13.049], [-2.332, 6.647, 13.049], [1.614, 1.37, 13.548], [1.614, 5.723, 13.548], [-0.285, 3.398, 13.65], [-0.285, 7.751, 13.65], [3.724, 4.493, 14.259], [-2.433, 4.493, 14.259], [-0.33, 1.255, 15.048], [-0.33, 5.608, 15.048], [1.668, 3.445, 15.063], [-4.489, 3.445, 15.063], [-2.411, 2.339, 15.693], [-2.411, 6.693, 15.693], [1.704, 1.286, 16.349], [1.703, 5.639, 16.349], [-0.372, 3.412, 16.354], [-0.372, 7.766, 16.354], [3.743, 4.523, 16.999], [-2.414, 4.523, 16.999], [-0.353, 5.628, 17.644], [-0.353, 1.275, 17.644], [1.686, 3.417, 17.649], [-4.472, 3.417, 17.649], [-2.411, 2.345, 18.273], [-2.411, 6.699, 18.273], [-0.355, 7.787, 18.981], [-0.355, 3.433, 18.981], [1.682, 5.613, 18.977], [1.682, 1.259, 18.977], [3.742, 4.525, 19.684], [-2.415, 4.525, 19.684], [-4.473, 3.456, 20.31], [1.684, 3.456, 20.31], [-0.356, 5.592, 20.311], [-0.356, 1.238, 20.311], [-2.416, 2.347, 20.964], [-2.416, 6.7, 20.964], [-0.371, 7.811, 21.606], [-0.371, 3.457, 21.606], [1.701, 5.591, 21.604], [1.701, 1.237, 21.604]]}, "structure_relaxed_in_r2scan": {"lattice_angstrom": [[6.157, 4.354, 0.0], [-6.157, 4.354, 0.0], [-3.223, -0.023, 37.945]], "species": ["Si", "Si", "V", "V", "V", "V", "Si", "Si", "Si", "Si", "Si", "Si", "V", "V", "C", "C", "Si", "Si", "Si", "Si", "C", "C", "Si", "Si", "C", "C", "Si", "Si", "C", "C", "C", "C", "Si", "Si", "Si", "Si", "C", "C", "Si", "Si", "C", "C", "C", "C", "Si", "Si", "Si", "C", "Si", "C", "Si", "C", "Si", "C", "Si", "C", "Si", "C", "Si", "C", "Si", "C", "Si", "C", "Si", "C", "Si", "C", "Si", "C", "Si", "C", "Si", "C", "Si", "C", "Si", "C", "Si", "C", "Si", "C", "Si", "C", "Si", "C", "Si", "C", "Si", "C", "Si", "C", "Si", "C", "Si", "C", "Si", "C", "Si", "C", "Si", "C", "Si", "C", "Si", "C", "Si", "C", "Si", "C", "Si", "Si", "C", "C", "C", "Si", "Si", "C", "C", "C", "Si", "Si", "Si", "Si", "C", "C", "C", "C", "Si", "Si", "C", "C", "Si", "Si", "C", "C", "Si", "Si", "Si", "Si", "C", "C", "V", "V", "Si", "Si", "Si", "Si", "Si", "Si", "V", "V", "V", "V", "Si", "Si", "Si", "Si", "Si", "Si", "V", "V", "Si", "Si", "Si", "Si", "Si", "Si", "V", "V", "V", "V", "Si", "Si", "Si", "Si", "Si", "Si", "V", "V", "Si", "Si", "Si", "Si"], "cartesian_positions_angstrom": [[-5.332, 4.569, -15.696], [0.825, 4.569, -15.696], [-3.264, 5.685, -15.047], [2.893, 5.685, -15.047], [-1.248, 7.832, -15.036], [-1.248, 3.478, -15.036], [0.853, 2.363, -14.264], [0.853, 6.717, -14.264], [-1.276, 5.601, -13.661], [-1.276, 1.247, -13.661], [2.948, 3.651, -13.498], [-3.209, 3.651, -13.498], [-5.458, 4.484, -13.04], [0.7, 4.484, -13.04], [3.063, 3.194, -11.614], [-3.094, 3.194, -11.614], [1.483, 6.474, -11.558], [1.483, 2.12, -11.558], [-1.478, 6.559, -11.512], [-1.478, 2.205, -11.512], [0.025, 7.664, -11.508], [0.025, 3.31, -11.508], [-3.081, 4.341, -10.061], [3.076, 4.341, -10.061], [-1.538, 5.432, -10.01], [-1.538, 1.078, -10.011], [0.009, 0.009, -9.987], [0.009, 4.362, -9.986], [1.549, 5.423, -9.979], [-4.607, 5.423, -9.979], [-3.072, 3.266, -8.493], [3.085, 3.266, -8.494], [-1.541, 6.525, -8.467], [-1.542, 2.171, -8.468], [1.549, 6.533, -8.462], [1.548, 2.18, -8.463], [0.0, 7.61, -8.459], [-0.0, 3.256, -8.459], [-3.077, 4.352, -6.94], [3.081, 4.352, -6.94], [-1.539, 5.439, -6.929], [-1.538, 1.086, -6.929], [1.543, 5.44, -6.926], [1.542, 1.087, -6.926], [0.002, -0.003, -6.925], [0.002, 4.351, -6.926], [1.541, 6.53, -5.388], [0.002, 3.264, -5.386], [-1.539, 6.529, -5.389], [-3.077, 3.264, -5.394], [-1.538, 2.176, -5.389], [3.079, 3.265, -5.394], [1.541, 2.175, -5.388], [0.001, 7.618, -5.386], [-3.079, 4.354, -3.848], [1.539, 5.442, -3.848], [0.0, 0.0, -3.848], [-1.539, 5.442, -3.848], [0.0, 4.354, -3.848], [-1.539, 1.088, -3.848], [3.079, 4.354, -3.848], [1.539, 1.088, -3.848], [-1.539, 6.531, -2.309], [-3.079, 3.265, -2.309], [1.539, 2.177, -2.309], [0.0, 7.619, -2.309], [1.539, 6.531, -2.309], [0.0, 3.265, -2.309], [-1.539, 2.177, -2.309], [3.079, 3.265, -2.309], [-6.157, 4.354, -0.77], [-1.539, 5.442, -0.77], [3.079, 4.354, -0.77], [1.539, 1.088, -0.77], [-3.079, 4.354, -0.77], [1.539, 5.442, -0.77], [0.0, 4.354, -0.77], [-1.539, 1.088, -0.77], [1.539, 2.177, 0.77], [0.0, 7.619, 0.77], [-1.539, 2.177, 0.77], [3.079, 3.265, 0.77], [-1.539, 6.531, 0.77], [-3.079, 3.265, 0.77], [1.539, 6.531, 0.77], [0.0, 3.265, 0.77], [3.079, 4.354, 2.309], [1.539, 1.088, 2.309], [0.0, 4.354, 2.309], [-1.539, 1.088, 2.309], [-6.157, 4.354, 2.309], [-1.539, 5.442, 2.309], [-3.079, 4.354, 2.309], [1.539, 5.442, 2.309], [-1.539, 2.177, 3.848], [3.079, 3.265, 3.848], [1.539, 6.531, 3.848], [0.0, 3.265, 3.848], [1.539, 2.177, 3.848], [0.0, 7.619, 3.848], [-1.539, 6.531, 3.848], [-3.079, 3.265, 3.848], [-0.002, 4.351, 5.39], [-1.542, 1.086, 5.386], [-3.082, 4.351, 5.389], [1.536, 5.44, 5.394], [3.075, 4.351, 5.389], [-4.62, 5.44, 5.394], [-0.002, -0.003, 5.39], [-1.542, 5.44, 5.386], [-1.544, 6.525, 6.926], [-1.544, 2.171, 6.926], [3.071, 3.26, 6.926], [-3.085, 3.26, 6.927], [-0.004, 3.259, 6.929], [1.534, 6.526, 6.94], [1.533, 2.172, 6.941], [-0.004, 7.613, 6.929], [-1.544, 5.429, 8.46], [-1.544, 1.075, 8.46], [3.064, 4.351, 8.464], [-3.093, 4.352, 8.464], [-0.003, 4.344, 8.469], [-0.003, -0.01, 8.469], [1.528, 5.438, 8.494], [1.528, 1.084, 8.494], [3.062, 3.24, 9.98], [-3.096, 3.24, 9.98], [-1.554, 6.533, 9.988], [-1.555, 2.18, 9.988], [-0.007, 3.249, 10.012], [-0.008, 7.603, 10.012], [1.534, 6.512, 10.062], [1.535, 2.158, 10.062], [-1.572, 1.125, 11.508], [-1.572, 5.479, 11.508], [-0.069, 4.375, 11.514], [-0.069, 0.022, 11.514], [3.126, 4.289, 11.56], [-3.031, 4.289, 11.56], [-4.61, 5.365, 11.618], [1.547, 5.365, 11.618], [-2.264, 2.289, 13.04], [-2.264, 6.643, 13.04], [1.646, 1.456, 13.506], [1.646, 5.809, 13.507], [-0.287, 3.407, 13.657], [-0.287, 7.76, 13.657], [3.736, 4.519, 14.263], [-2.421, 4.519, 14.263], [-0.322, 1.284, 15.035], [-0.322, 5.637, 15.035], [1.696, 3.49, 15.05], [-4.461, 3.49, 15.05], [-2.395, 2.372, 15.698], [-2.395, 6.726, 15.698], [1.716, 1.326, 16.336], [1.716, 5.679, 16.336], [-0.348, 3.432, 16.346], [-0.348, 7.786, 16.346], [3.763, 4.554, 16.979], [-2.394, 4.554, 16.979], [-0.33, 5.658, 17.64], [-0.33, 1.304, 17.64], [1.697, 3.454, 17.642], [-4.46, 3.454, 17.642], [-2.396, 2.377, 18.279], [-2.396, 6.73, 18.279], [-0.336, 7.818, 18.976], [-0.336, 3.465, 18.976], [1.698, 5.641, 18.971], [1.698, 1.288, 18.971], [3.758, 4.553, 19.668], [-2.399, 4.553, 19.668], [-4.464, 3.479, 20.307], [1.693, 3.479, 20.307], [-0.335, 5.628, 20.305], [-0.335, 1.275, 20.305], [-2.4, 2.375, 20.968], [-2.4, 6.729, 20.968], [-0.353, 7.853, 21.611], [-0.353, 3.5, 21.611], [1.711, 5.606, 21.599], [1.711, 1.252, 21.599]]}}, {"contact_face": "(10-11)", "contact_strains_percent": [2.5, -3.1], "area_angstrom2": 67.0, "formula": "C70Si112V24", "electron_barrier_eV": 0.53, "hole_barrier_eV": 1.69, "interface_energy_J_per_m2": 2.79, "k_mesh": [4, 4, 1], "largest_force_eV_per_angstrom": 0.115, "relaxation_settled": true, "thickest_mixed_layer_angstrom": 0.0, "contact_atoms": 66, "contact_atoms_over_3.6_angstrom_from_the_semiconductors": 41, "structure_from_the_learned_potential": {"lattice_angstrom": [[-6.157, 4.354, 0.0], [-3.079, -8.707, 0.0], [1.066, -3.963, 34.189]], "species": ["Si", "Si", "Si", "Si", "Si", "Si", "Si", "V", "Si", "V", "V", "V", "V", "Si", "Si", "V", "Si", "Si", "Si", "C", "Si", "C", "C", "C", "Si", "Si", "Si", "C", "Si", "C", "C", "Si", "Si", "C", "C", "Si", "Si", "C", "C", "Si", "Si", "Si", "C", "C", "C", "Si", "C", "Si", "C", "C", "Si", "C", "C", "Si", "Si", "Si", "C", "Si", "Si", "C", "Si", "C", "Si", "C", "Si", "C", "Si", "C", "Si", "C", "Si", "C", "Si", "C", "Si", "C", "Si", "C", "Si", "C", "Si", "C", "Si", "C", "Si", "C", "Si", "C", "Si", "C", "Si", "C", "Si", "C", "Si", "C", "Si", "C", "Si", "C", "Si", "C", "Si", "C", "Si", "C", "Si", "C", "Si", "C", "Si", "C", "Si", "C", "Si", "C", "Si", "C", "Si", "C", "Si", "C", "Si", "C", "Si", "C", "Si", "C", "Si", "C", "Si", "C", "Si", "C", "Si", "C", "Si", "C", "Si", "C", "C", "Si", "C", "C", "C", "Si", "Si", "Si", "C", "Si", "Si", "Si", "C", "Si", "Si", "C", "C", "C", "Si", "Si", "V", "V", "V", "V", "V", "Si", "V", "Si", "Si", "Si", "Si", "Si", "Si", "Si", "Si", "Si", "Si", "Si", "V", "V", "V", "V", "V", "V", "Si", "Si", "Si", "Si", "Si", "Si", "Si", "Si", "Si", "Si", "Si", "Si", "V", "V", "V", "V", "V", "V", "Si", "Si", "Si", "Si"], "cartesian_positions_angstrom": [[-2.071, -0.074, -15.504], [-4.379, 0.611, -15.488], [-3.622, -4.431, -15.486], [-5.924, -3.732, -15.467], [-8.31, -4.149, -14.91], [-6.726, 0.19, -14.887], [-6.054, -6.117, -14.401], [-3.77, -6.798, -14.376], [-4.461, -1.797, -14.33], [-2.142, -2.419, -14.31], [-5.329, 2.179, -13.817], [-6.821, -2.178, -13.781], [-3.06, 0.241, -13.302], [-2.364, -4.807, -13.289], [-0.734, -0.371, -13.257], [-4.632, -4.217, -13.249], [-6.954, -4.454, -12.922], [-5.44, -0.089, -12.916], [-4.668, -6.543, -11.661], [-6.165, 3.198, -11.645], [-1.609, -2.222, -11.635], [-3.127, -5.386, -11.559], [-3.102, -1.102, -11.554], [-6.111, -1.169, -11.544], [-4.563, -2.289, -11.525], [-7.742, -2.166, -11.531], [-4.514, 2.152, -11.528], [-6.119, -5.316, -11.457], [-9.23, -4.373, -10.074], [-4.612, -7.627, -10.067], [-1.544, -3.297, -10.059], [-3.069, -0.024, -10.047], [-6.164, -0.017, -10.02], [-4.613, 1.068, -10.008], [-7.711, -3.258, -10.004], [-3.099, -4.347, -9.99], [-6.138, -4.303, -9.926], [-4.607, -3.26, -9.911], [-6.157, 3.262, -8.514], [-1.541, -2.18, -8.502], [-4.616, -6.54, -8.493], [-4.618, 2.172, -8.468], [-6.161, -1.084, -8.47], [-3.067, -1.078, -8.471], [-3.083, -5.448, -8.467], [-7.705, -2.17, -8.456], [-6.159, -5.45, -8.447], [-4.607, -2.152, -8.431], [-1.542, -3.261, -6.947], [-4.614, -7.62, -6.944], [-3.079, -8.711, -6.949], [-7.696, -3.271, -6.931], [-4.619, 1.088, -6.93], [-3.073, 0.004, -6.932], [-6.161, 0.006, -6.929], [-3.082, -4.351, -6.927], [-4.618, -3.261, -6.908], [-6.153, -4.356, -6.911], [-4.618, -2.172, -5.378], [-6.156, -5.447, -5.382], [-4.618, 2.176, -5.387], [-6.16, -1.086, -5.391], [-1.541, -2.176, -5.395], [-3.077, -5.442, -5.39], [-4.614, -6.533, -5.392], [-3.078, -1.084, -5.39], [-7.697, -2.178, -5.387], [-6.157, 3.266, -5.401], [-3.079, 0.0, -3.848], [-4.618, -3.265, -3.848], [-6.157, -4.354, -3.848], [-4.618, 1.088, -3.848], [0.0, 0.0, -3.848], [-1.539, -3.265, -3.848], [-3.079, -4.354, -3.848], [-1.539, 1.088, -3.848], [-6.157, 0.0, -3.848], [-7.696, -3.265, -3.848], [-4.618, -6.531, -2.309], [-3.079, -1.088, -2.309], [-4.618, -2.177, -2.309], [-6.157, -5.442, -2.309], [-7.696, -2.177, -2.309], [-6.157, 3.265, -2.309], [-1.539, -2.177, -2.309], [-3.079, -5.442, -2.309], [-4.618, 2.177, -2.309], [-6.157, -1.088, -2.309], [-3.079, -4.354, -0.77], [-1.539, 1.088, -0.77], [-3.079, 0.0, -0.77], [-4.618, -3.265, -0.77], [-6.157, 0.0, -0.77], [-7.696, -3.265, -0.77], [0.0, 0.0, -0.77], [-1.539, -3.265, -0.77], [-6.157, -4.354, -0.77], [-4.618, 1.088, -0.77], [-1.539, -2.177, 0.77], [-3.079, -5.442, 0.77], [-4.618, -6.531, 0.77], [-3.079, -1.088, 0.77], [-4.618, 2.177, 0.77], [-6.157, -1.088, 0.77], [-7.696, -2.177, 0.77], [-6.157, 3.265, 0.77], [-4.618, -2.177, 0.77], [-6.157, -5.442, 0.77], [0.0, 0.0, 2.309], [-1.539, -3.265, 2.309], [-3.079, -4.354, 2.309], [-1.539, 1.088, 2.309], [-6.157, -4.354, 2.309], [-4.618, 1.088, 2.309], [-6.157, 0.0, 2.309], [-7.696, -3.265, 2.309], [-3.079, 0.0, 2.309], [-4.618, -3.265, 2.309], [-7.696, -2.177, 3.848], [-6.157, 3.265, 3.848], [-1.539, -2.177, 3.848], [-3.079, -5.442, 3.848], [-4.618, -2.177, 3.848], [-6.157, -5.442, 3.848], [-4.618, 2.177, 3.848], [-6.157, -1.088, 3.848], [-4.618, -6.531, 3.848], [-3.079, -1.088, 3.848], [-6.156, -0.006, 5.388], [-7.7, -3.268, 5.399], [-0.007, 0.003, 5.375], [-1.534, -3.27, 5.412], [-3.076, -0.007, 5.392], [-4.617, -3.258, 5.4], [-6.151, -4.343, 5.386], [-4.616, 1.081, 5.371], [-3.081, -4.35, 5.381], [-1.544, 1.088, 5.392], [-4.605, 2.18, 6.899], [-3.093, -5.451, 6.9], [-6.144, 3.261, 6.904], [-7.712, -2.183, 6.938], [-3.069, -1.114, 6.928], [-6.149, -5.433, 6.919], [-6.175, -1.122, 6.938], [-1.534, -2.179, 6.963], [-4.632, -6.551, 6.957], [-4.604, -2.19, 6.97], [-4.604, 1.035, 8.335], [-3.118, -8.683, 8.419], [-3.099, -4.38, 8.456], [-6.124, 0.0, 8.465], [-4.644, -7.608, 8.505], [-3.072, -0.045, 8.515], [-6.106, -4.433, 8.532], [-7.673, -3.262, 8.56], [-4.585, -3.236, 8.565], [-1.562, -3.261, 8.581], [-2.268, -6.14, 9.89], [-0.735, -1.772, 9.917], [-6.04, -2.306, 9.923], [-4.491, 2.098, 10.011], [-3.13, -2.188, 10.298], [-4.641, -6.551, 10.384], [-7.025, 0.274, 10.876], [-4.608, -0.332, 10.861], [-8.512, -4.043, 10.952], [-6.147, -4.692, 10.964], [-1.701, -0.175, 11.435], [-3.255, -4.526, 11.458], [-4.806, -2.779, 12.023], [-3.273, 1.528, 12.062], [-7.145, -2.11, 12.079], [-5.61, 2.256, 12.114], [-1.816, -2.586, 12.605], [-3.349, -6.934, 12.64], [-7.28, -4.449, 13.128], [-5.725, -0.105, 13.088], [-3.392, -0.826, 13.148], [-4.938, -5.174, 13.168], [-0.406, -0.584, 13.738], [-1.937, -4.936, 13.721], [-4.327, 1.854, 14.288], [-5.862, -2.5, 14.27], [-1.974, 1.19, 14.3], [-3.512, -3.162, 14.286], [-6.695, 1.374, 14.807], [-8.226, -2.972, 14.832], [-2.15, -1.251, 15.372], [-3.682, -5.6, 15.378], [-4.468, -0.551, 15.372], [-6.002, -4.903, 15.39], [-5.268, 3.348, 15.98], [-6.806, -1.014, 15.976], [-3.054, 1.471, 16.469], [-4.594, -2.888, 16.46], [-2.261, -3.618, 16.49], [-3.8, -7.965, 16.5], [-5.412, 0.978, 17.056], [-6.948, -3.379, 17.08], [-3.197, -0.925, 17.6], [-4.72, -5.294, 17.609], [-0.835, -1.601, 17.621], [-2.361, -5.96, 17.641], [-5.549, -1.409, 18.165], [-7.086, -5.758, 18.178]]}, "structure_relaxed_in_r2scan": {"lattice_angstrom": [[-6.157, 4.354, 0.0], [-3.079, -8.707, 0.0], [1.072, -3.953, 34.249]], "species": ["Si", "Si", "Si", "Si", "Si", "Si", "Si", "V", "Si", "V", "V", "V", "V", "Si", "Si", "V", "Si", "Si", "Si", "C", "Si", "C", "C", "C", "Si", "Si", "Si", "C", "Si", "C", "C", "Si", "Si", "C", "C", "Si", "Si", "C", "C", "Si", "Si", "Si", "C", "C", "C", "Si", "C", "Si", "C", "C", "Si", "C", "C", "Si", "Si", "Si", "C", "Si", "Si", "C", "Si", "C", "Si", "C", "Si", "C", "Si", "C", "Si", "C", "Si", "C", "Si", "C", "Si", "C", "Si", "C", "Si", "C", "Si", "C", "Si", "C", "Si", "C", "Si", "C", "Si", "C", "Si", "C", "Si", "C", "Si", "C", "Si", "C", "Si", "C", "Si", "C", "Si", "C", "Si", "C", "Si", "C", "Si", "C", "Si", "C", "Si", "C", "Si", "C", "Si", "C", "Si", "C", "Si", "C", "Si", "C", "Si", "C", "Si", "C", "Si", "C", "Si", "C", "Si", "C", "Si", "C", "Si", "C", "Si", "C", "C", "Si", "C", "C", "C", "Si", "Si", "Si", "C", "Si", "Si", "Si", "C", "Si", "Si", "C", "C", "C", "Si", "Si", "V", "V", "V", "V", "V", "Si", "V", "Si", "Si", "Si", "Si", "Si", "Si", "Si", "Si", "Si", "Si", "Si", "V", "V", "V", "V", "V", "V", "Si", "Si", "Si", "Si", "Si", "Si", "Si", "Si", "Si", "Si", "Si", "Si", "V", "V", "V", "V", "V", "V", "Si", "Si", "Si", "Si"], "cartesian_positions_angstrom": [[-2.092, -0.14, -15.52], [-4.382, 0.562, -15.523], [-3.643, -4.498, -15.488], [-5.93, -3.761, -15.476], [-8.319, -4.199, -14.929], [-6.739, 0.14, -14.907], [-6.045, -6.12, -14.431], [-3.794, -6.878, -14.388], [-4.434, -1.843, -14.313], [-2.12, -2.5, -14.333], [-5.291, 2.11, -13.862], [-6.832, -2.219, -13.792], [-3.036, 0.259, -13.291], [-2.366, -4.867, -13.302], [-0.744, -0.483, -13.292], [-4.613, -4.199, -13.227], [-6.944, -4.476, -12.943], [-5.446, -0.145, -12.954], [-4.668, -6.548, -11.673], [-6.154, 3.182, -11.642], [-1.639, -2.227, -11.679], [-3.125, -5.388, -11.542], [-3.116, -1.087, -11.521], [-6.114, -1.166, -11.54], [-4.56, -2.301, -11.515], [-7.746, -2.165, -11.531], [-4.496, 2.14, -11.535], [-6.12, -5.317, -11.462], [-9.236, -4.374, -10.075], [-4.614, -7.62, -10.068], [-1.545, -3.291, -10.063], [-3.073, -0.019, -10.027], [-6.165, -0.006, -10.019], [-4.611, 1.078, -10.001], [-7.713, -3.26, -10.006], [-3.096, -4.346, -9.98], [-6.136, -4.303, -9.928], [-4.607, -3.262, -9.899], [-6.16, 3.264, -8.51], [-1.542, -2.18, -8.506], [-4.613, -6.538, -8.493], [-4.621, 2.178, -8.468], [-6.16, -1.083, -8.472], [-3.066, -1.078, -8.458], [-3.081, -5.447, -8.457], [-7.706, -2.168, -8.458], [-6.16, -5.449, -8.449], [-4.607, -2.153, -8.427], [-1.541, -3.261, -6.946], [-4.615, -7.616, -6.94], [-3.081, -8.709, -6.949], [-7.694, -3.271, -6.931], [-4.62, 1.089, -6.93], [-3.072, 0.004, -6.928], [-6.162, 0.006, -6.93], [-3.082, -4.35, -6.923], [-4.618, -3.259, -6.902], [-6.152, -4.356, -6.913], [-4.618, -2.172, -5.377], [-6.156, -5.445, -5.382], [-4.619, 2.176, -5.389], [-6.16, -1.086, -5.39], [-1.541, -2.175, -5.396], [-3.077, -5.442, -5.387], [-4.615, -6.531, -5.392], [-3.078, -1.084, -5.386], [-7.697, -2.178, -5.389], [-6.157, 3.267, -5.4], [-3.079, 0.0, -3.848], [-4.618, -3.265, -3.848], [-6.157, -4.354, -3.848], [-4.618, 1.088, -3.848], [0.0, 0.0, -3.848], [-1.539, -3.265, -3.848], [-3.079, -4.354, -3.848], [-1.539, 1.088, -3.848], [-6.157, 0.0, -3.848], [-7.696, -3.265, -3.848], [-4.618, -6.531, -2.309], [-3.079, -1.088, -2.309], [-4.618, -2.177, -2.309], [-6.157, -5.442, -2.309], [-7.696, -2.177, -2.309], [-6.157, 3.265, -2.309], [-1.539, -2.177, -2.309], [-3.079, -5.442, -2.309], [-4.618, 2.177, -2.309], [-6.157, -1.088, -2.309], [-3.079, -4.354, -0.77], [-1.539, 1.088, -0.77], [-3.079, 0.0, -0.77], [-4.618, -3.265, -0.77], [-6.157, 0.0, -0.77], [-7.696, -3.265, -0.77], [0.0, 0.0, -0.77], [-1.539, -3.265, -0.77], [-6.157, -4.354, -0.77], [-4.618, 1.088, -0.77], [-1.539, -2.177, 0.77], [-3.079, -5.442, 0.77], [-4.618, -6.531, 0.77], [-3.079, -1.088, 0.77], [-4.618, 2.177, 0.77], [-6.157, -1.088, 0.77], [-7.696, -2.177, 0.77], [-6.157, 3.265, 0.77], [-4.618, -2.177, 0.77], [-6.157, -5.442, 0.77], [0.0, 0.0, 2.309], [-1.539, -3.265, 2.309], [-3.079, -4.354, 2.309], [-1.539, 1.088, 2.309], [-6.157, -4.354, 2.309], [-4.618, 1.088, 2.309], [-6.157, 0.0, 2.309], [-7.696, -3.265, 2.309], [-3.079, 0.0, 2.309], [-4.618, -3.265, 2.309], [-7.696, -2.177, 3.848], [-6.157, 3.265, 3.848], [-1.539, -2.177, 3.848], [-3.079, -5.442, 3.848], [-4.618, -2.177, 3.848], [-6.157, -5.442, 3.848], [-4.618, 2.177, 3.848], [-6.157, -1.088, 3.848], [-4.618, -6.531, 3.848], [-3.079, -1.088, 3.848], [-6.147, 0.004, 5.388], [-7.699, -3.266, 5.382], [-0.006, 0.011, 5.376], [-1.531, -3.267, 5.406], [-3.072, 0.001, 5.394], [-4.616, -3.256, 5.395], [-6.149, -4.34, 5.39], [-4.609, 1.092, 5.371], [-3.082, -4.346, 5.383], [-1.542, 1.099, 5.395], [-4.601, 2.195, 6.897], [-3.082, -5.431, 6.911], [-6.139, 3.277, 6.908], [-7.701, -2.164, 6.898], [-3.066, -1.103, 6.929], [-6.148, -5.413, 6.946], [-6.164, -1.105, 6.928], [-1.529, -2.162, 6.938], [-4.63, -6.531, 6.962], [-4.596, -2.178, 6.958], [-4.61, 1.052, 8.329], [-3.117, -8.652, 8.427], [-3.092, -4.369, 8.493], [-6.12, 0.011, 8.462], [-4.649, -7.611, 8.489], [-3.07, -0.033, 8.527], [-6.09, -4.362, 8.525], [-7.668, -3.208, 8.49], [-4.572, -3.206, 8.55], [-1.544, -3.226, 8.56], [-2.284, -6.25, 9.844], [-0.79, -1.833, 9.898], [-6.046, -2.333, 9.987], [-4.536, 2.044, 10.033], [-3.189, -2.268, 10.29], [-4.596, -6.634, 10.431], [-7.012, 0.118, 10.835], [-4.573, -0.358, 10.896], [-8.56, -4.176, 11.052], [-6.145, -4.753, 10.92], [-1.724, -0.231, 11.484], [-3.294, -4.627, 11.436], [-4.82, -2.862, 12.06], [-3.275, 1.496, 12.089], [-7.168, -2.21, 12.113], [-5.634, 2.169, 12.143], [-1.842, -2.673, 12.596], [-3.349, -6.976, 12.684], [-7.282, -4.521, 13.178], [-5.732, -0.183, 13.127], [-3.398, -0.885, 13.175], [-4.947, -5.22, 13.212], [-0.428, -0.651, 13.748], [-1.947, -5.004, 13.736], [-4.335, 1.802, 14.307], [-5.868, -2.565, 14.304], [-1.975, 1.137, 14.343], [-3.509, -3.217, 14.321], [-6.704, 1.318, 14.821], [-8.234, -3.024, 14.866], [-2.157, -1.308, 15.41], [-3.686, -5.649, 15.42], [-4.474, -0.597, 15.407], [-6.008, -4.952, 15.43], [-5.279, 3.295, 16.011], [-6.815, -1.06, 16.002], [-3.061, 1.434, 16.512], [-4.592, -2.93, 16.497], [-2.254, -3.661, 16.52], [-3.801, -8.005, 16.549], [-5.425, 0.937, 17.097], [-6.957, -3.425, 17.118], [-3.198, -0.959, 17.647], [-4.726, -5.33, 17.654], [-0.849, -1.649, 17.654], [-2.372, -5.994, 17.691], [-5.56, -1.446, 18.182], [-7.106, -5.791, 18.212]]}}, {"contact_face": "(10-11)", "contact_strains_percent": [2.5, -3.1], "area_angstrom2": 67.0, "formula": "C65Si111V24", "electron_barrier_eV": 0.6, "hole_barrier_eV": 1.62, "interface_energy_J_per_m2": 2.74, "rough_electron_barriers_at_the_semiconductors_upper_and_lower_faces_from_the_field_in_its_middle_eV": [0.74, 0.45], "k_mesh": [4, 4, 1], "largest_force_eV_per_angstrom": 0.077, "relaxation_settled": true, "thickest_mixed_layer_angstrom": 0.0, "contact_atoms": 70, "contact_atoms_over_3.6_angstrom_from_the_semiconductors": 47, "structure_from_the_learned_potential": {"lattice_angstrom": [[-6.157, 4.354, 0.0], [-3.079, -8.707, 0.0], [-1.615, 0.235, 33.787]], "species": ["Si", "Si", "Si", "V", "Si", "V", "V", "V", "V", "V", "Si", "Si", "Si", "Si", "Si", "Si", "Si", "Si", "Si", "Si", "C", "C", "Si", "Si", "C", "Si", "C", "C", "C", "Si", "Si", "C", "C", "Si", "Si", "C", "C", "Si", "C", "C", "Si", "Si", "C", "C", "Si", "Si", "C", "Si", "Si", "C", "Si", "C", "Si", "C", "Si", "C", "Si", "C", "Si", "C", "Si", "C", "Si", "C", "Si", "C", "Si", "C", "Si", "C", "Si", "C", "Si", "C", "Si", "C", "Si", "C", "Si", "C", "Si", "C", "Si", "C", "Si", "C", "Si", "C", "Si", "C", "Si", "C", "Si", "C", "Si", "C", "Si", "C", "Si", "C", "Si", "C", "Si", "C", "Si", "C", "Si", "C", "Si", "C", "Si", "C", "Si", "C", "Si", "C", "Si", "C", "Si", "C", "Si", "C", "Si", "C", "Si", "C", "Si", "C", "Si", "C", "Si", "C", "Si", "C", "C", "Si", "C", "Si", "C", "C", "Si", "Si", "C", "C", "Si", "Si", "Si", "C", "V", "Si", "V", "Si", "V", "V", "V", "Si", "Si", "V", "Si", "Si", "Si", "Si", "Si", "Si", "Si", "Si", "Si", "Si", "V", "V", "V", "V", "V", "V", "Si", "Si", "Si", "Si", "Si", "Si", "Si", "Si", "Si", "Si", "Si", "Si", "V", "V", "V", "V", "V", "V", "Si", "Si", "Si", "Si", "Si", "Si", "Si", "Si"], "cartesian_positions_angstrom": [[-0.308, -0.792, -14.538], [-7.974, -0.816, -14.346], [-4.001, -3.306, -13.973], [-4.93, 1.737, -13.901], [-2.541, 1.02, -13.846], [-6.313, -2.54, -13.845], [-1.644, -2.828, -13.496], [-3.239, -7.128, -13.426], [-3.856, -0.915, -12.846], [-5.604, -5.139, -12.76], [-6.244, -0.255, -12.557], [-6.069, 3.415, -12.234], [-3.147, -4.943, -12.218], [-7.634, -2.845, -11.825], [-4.897, -2.841, -11.744], [-4.081, 1.828, -11.71], [-4.666, -6.977, -11.589], [-2.027, -1.969, -11.343], [-6.209, 0.129, -10.136], [-6.136, -4.449, -10.077], [-4.561, 1.083, -10.034], [-7.677, -3.341, -10.018], [-3.042, -0.089, -10.003], [-3.077, -4.291, -9.968], [-4.677, -3.285, -9.939], [-6.135, 4.291, -9.948], [-1.599, -3.148, -9.916], [-1.504, 0.998, -9.912], [-6.18, -1.038, -8.574], [-7.684, -2.171, -8.526], [-4.652, -2.146, -8.477], [-3.073, -5.455, -8.491], [-6.147, -5.487, -8.495], [-4.595, 2.148, -8.469], [-4.605, -6.546, -8.448], [-6.138, 3.225, -8.437], [-3.098, -1.095, -8.424], [-1.553, -2.156, -8.379], [-7.685, -3.253, -6.963], [-4.629, -3.257, -6.944], [-6.165, 0.003, -6.955], [-6.155, -4.358, -6.952], [-4.62, 1.081, -6.929], [-4.609, -7.625, -6.915], [-3.085, -4.352, -6.93], [-9.219, -4.349, -6.917], [-1.545, -3.272, -6.894], [-3.083, 0.006, -6.906], [-4.62, -2.179, -5.39], [-6.159, -5.44, -5.402], [-4.618, 2.176, -5.388], [-6.157, -1.088, -5.409], [-1.539, -2.175, -5.37], [-3.08, -5.443, -5.396], [-4.618, -6.529, -5.382], [-3.079, -1.092, -5.381], [-7.693, -2.177, -5.399], [-6.153, 3.266, -5.386], [-3.079, 0.0, -3.848], [-4.618, -3.265, -3.848], [-6.157, -4.354, -3.848], [-4.618, 1.088, -3.848], [0.0, 0.0, -3.848], [-1.539, -3.265, -3.848], [-3.079, -4.354, -3.848], [-1.539, 1.088, -3.848], [-6.157, 0.0, -3.848], [-7.696, -3.265, -3.848], [-4.618, -6.531, -2.309], [-3.079, -1.088, -2.309], [-4.618, -2.177, -2.309], [-6.157, -5.442, -2.309], [-7.696, -2.177, -2.309], [-6.157, 3.265, -2.309], [-1.539, -2.177, -2.309], [-3.079, -5.442, -2.309], [-4.618, 2.177, -2.309], [-6.157, -1.088, -2.309], [-3.079, -4.354, -0.77], [-1.539, 1.088, -0.77], [-3.079, 0.0, -0.77], [-4.618, -3.265, -0.77], [-6.157, 0.0, -0.77], [-7.696, -3.265, -0.77], [0.0, 0.0, -0.77], [-1.539, -3.265, -0.77], [-6.157, -4.354, -0.77], [-4.618, 1.088, -0.77], [-1.539, -2.177, 0.77], [-3.079, -5.442, 0.77], [-4.618, -6.531, 0.77], [-3.079, -1.088, 0.77], [-4.618, 2.177, 0.77], [-6.157, -1.088, 0.77], [-7.696, -2.177, 0.77], [-6.157, 3.265, 0.77], [-4.618, -2.177, 0.77], [-6.157, -5.442, 0.77], [0.0, 0.0, 2.309], [-1.539, -3.265, 2.309], [-3.079, -4.354, 2.309], [-1.539, 1.088, 2.309], [-6.157, -4.354, 2.309], [-4.618, 1.088, 2.309], [-6.157, 0.0, 2.309], [-7.696, -3.265, 2.309], [-3.079, 0.0, 2.309], [-4.618, -3.265, 2.309], [-7.696, -2.177, 3.848], [-6.157, 3.265, 3.848], [-1.539, -2.177, 3.848], [-3.079, -5.442, 3.848], [-4.618, -2.177, 3.848], [-6.157, -5.442, 3.848], [-4.618, 2.177, 3.848], [-6.157, -1.088, 3.848], [-4.618, -6.531, 3.848], [-3.079, -1.088, 3.848], [-6.163, -0.011, 5.399], [-7.695, -3.267, 5.399], [0.001, 0.006, 5.389], [-1.536, -3.272, 5.368], [-3.084, 0.004, 5.389], [-4.611, -3.26, 5.399], [-6.149, -4.343, 5.385], [-4.627, 1.085, 5.387], [-3.074, -4.354, 5.389], [-1.541, 1.086, 5.387], [-1.539, -2.169, 6.896], [-6.158, -5.444, 6.894], [-4.602, 2.179, 6.922], [-3.071, -1.086, 6.917], [-4.628, -6.522, 6.929], [-3.075, -5.468, 6.924], [-6.154, 3.272, 6.931], [-7.704, -2.21, 6.957], [-6.167, -1.127, 6.955], [-4.616, -2.189, 6.977], [-1.547, -3.266, 8.363], [-4.549, 1.064, 8.43], [-3.095, -4.292, 8.447], [-6.2, -0.008, 8.482], [-4.646, -3.258, 8.504], [-4.626, -7.507, 8.52], [-3.001, -0.068, 8.53], [-6.068, -4.51, 8.532], [-0.116, -0.067, 8.534], [-7.697, -3.353, 8.562], [-3.196, -6.448, 9.93], [-6.87, -2.395, 9.976], [-1.509, -2.05, 10.011], [-5.252, 1.761, 10.037], [-5.903, -6.572, 10.268], [-4.437, -2.218, 10.433], [-8.279, -4.651, 10.941], [-2.913, -4.093, 10.97], [-1.424, 0.275, 11.02], [-6.637, -0.271, 11.059], [-5.857, -4.205, 11.385], [-4.26, 0.147, 11.499], [-4.308, -5.924, 12.083], [-8.134, -2.255, 12.096], [-2.748, -1.601, 12.123], [-6.576, 2.117, 12.174], [-4.194, 2.585, 12.647], [-5.754, -1.804, 12.698], [-0.29, 0.098, 13.172], [-1.832, -4.278, 13.174], [-4.181, -3.561, 13.181], [-2.632, 0.815, 13.219], [-7.167, -3.786, 13.756], [-5.622, 0.564, 13.774], [-3.241, -6.226, 14.315], [-1.694, -1.874, 14.341], [-5.595, -5.554, 14.344], [-4.044, -1.202, 14.35], [-7.034, -1.405, 14.877], [-5.482, 2.96, 14.865], [-5.421, -3.13, 15.418], [-3.888, 1.231, 15.426], [-3.097, -3.817, 15.418], [-1.564, 0.545, 15.437], [-8.46, -3.356, 16.033], [-6.9, 0.988, 16.027], [-4.514, -5.833, 16.52], [-2.973, -1.477, 16.516], [-5.305, -0.764, 16.542], [-6.86, -5.111, 16.556], [-2.159, -5.356, 17.105], [-0.62, -0.993, 17.105], [-4.38, -3.45, 17.643], [-2.852, 0.948, 17.64], [-6.744, -2.771, 17.68], [-5.206, 1.583, 17.713], [-2.015, -3.004, 18.161], [-3.542, -7.284, 18.236], [-6.587, -0.364, 18.793], [-8.198, -4.703, 18.833], [-4.25, -1.023, 18.768], [-5.84, -5.378, 18.767]]}, "structure_relaxed_in_r2scan": {"lattice_angstrom": [[-6.157, 4.354, 0.0], [-3.079, -8.707, 0.0], [-1.628, 0.243, 33.785]], "species": ["Si", "Si", "Si", "V", "Si", "V", "V", "V", "V", "V", "Si", "Si", "Si", "Si", "Si", "Si", "Si", "Si", "Si", "Si", "C", "C", "Si", "Si", "C", "Si", "C", "C", "C", "Si", "Si", "C", "C", "Si", "Si", "C", "C", "Si", "C", "C", "Si", "Si", "C", "C", "Si", "Si", "C", "Si", "Si", "C", "Si", "C", "Si", "C", "Si", "C", "Si", "C", "Si", "C", "Si", "C", "Si", "C", "Si", "C", "Si", "C", "Si", "C", "Si", "C", "Si", "C", "Si", "C", "Si", "C", "Si", "C", "Si", "C", "Si", "C", "Si", "C", "Si", "C", "Si", "C", "Si", "C", "Si", "C", "Si", "C", "Si", "C", "Si", "C", "Si", "C", "Si", "C", "Si", "C", "Si", "C", "Si", "C", "Si", "C", "Si", "C", "Si", "C", "Si", "C", "Si", "C", "Si", "C", "Si", "C", "Si", "C", "Si", "C", "Si", "C", "Si", "C", "Si", "C", "C", "Si", "C", "Si", "C", "C", "Si", "Si", "C", "C", "Si", "Si", "Si", "C", "V", "Si", "V", "Si", "V", "V", "V", "Si", "Si", "V", "Si", "Si", "Si", "Si", "Si", "Si", "Si", "Si", "Si", "Si", "V", "V", "V", "V", "V", "V", "Si", "Si", "Si", "Si", "Si", "Si", "Si", "Si", "Si", "Si", "Si", "Si", "V", "V", "V", "V", "V", "V", "Si", "Si", "Si", "Si", "Si", "Si", "Si", "Si"], "cartesian_positions_angstrom": [[-0.251, -0.835, -14.574], [-7.928, -0.864, -14.345], [-3.938, -3.337, -13.858], [-4.921, 1.704, -13.901], [-2.514, 1.067, -13.891], [-6.28, -2.582, -13.805], [-1.562, -2.867, -13.483], [-3.214, -7.185, -13.436], [-3.704, -0.845, -12.752], [-5.626, -5.172, -12.716], [-6.152, -0.302, -12.495], [-6.056, 3.402, -12.244], [-3.109, -5.033, -12.195], [-7.66, -2.725, -11.787], [-4.992, -2.612, -11.692], [-4.068, 1.677, -11.709], [-4.687, -7.067, -11.612], [-1.977, -2.06, -11.366], [-6.199, 0.12, -10.083], [-6.129, -4.46, -10.108], [-4.588, 1.097, -9.985], [-7.677, -3.336, -10.011], [-3.076, -0.081, -10.032], [-3.092, -4.296, -9.969], [-4.672, -3.264, -9.963], [-6.126, 4.285, -9.955], [-1.598, -3.166, -9.907], [-1.504, 0.98, -9.91], [-6.182, -1.048, -8.54], [-7.691, -2.176, -8.519], [-4.651, -2.146, -8.472], [-3.084, -5.454, -8.488], [-6.147, -5.479, -8.494], [-4.602, 2.163, -8.454], [-4.612, -6.554, -8.46], [-6.145, 3.232, -8.423], [-3.102, -1.096, -8.438], [-1.557, -2.152, -8.38], [-7.691, -3.256, -6.956], [-4.63, -3.261, -6.943], [-6.167, 0.006, -6.945], [-6.157, -4.358, -6.957], [-4.623, 1.082, -6.92], [-4.615, -7.624, -6.916], [-3.087, -4.353, -6.932], [-9.227, -4.347, -6.916], [-1.548, -3.27, -6.892], [-3.087, 0.007, -6.917], [-4.621, -2.18, -5.392], [-6.16, -5.44, -5.401], [-4.62, 2.176, -5.386], [-6.158, -1.09, -5.402], [-1.541, -2.175, -5.371], [-3.082, -5.444, -5.394], [-4.621, -6.531, -5.385], [-3.081, -1.091, -5.386], [-7.695, -2.178, -5.399], [-6.156, 3.266, -5.383], [-3.079, 0.0, -3.848], [-4.618, -3.265, -3.848], [-6.157, -4.354, -3.848], [-4.618, 1.088, -3.848], [0.0, 0.0, -3.848], [-1.539, -3.265, -3.848], [-3.079, -4.354, -3.848], [-1.539, 1.088, -3.848], [-6.157, 0.0, -3.848], [-7.696, -3.265, -3.848], [-4.618, -6.531, -2.309], [-3.079, -1.088, -2.309], [-4.618, -2.177, -2.309], [-6.157, -5.442, -2.309], [-7.696, -2.177, -2.309], [-6.157, 3.265, -2.309], [-1.539, -2.177, -2.309], [-3.079, -5.442, -2.309], [-4.618, 2.177, -2.309], [-6.157, -1.088, -2.309], [-3.079, -4.354, -0.77], [-1.539, 1.088, -0.77], [-3.079, 0.0, -0.77], [-4.618, -3.265, -0.77], [-6.157, 0.0, -0.77], [-7.696, -3.265, -0.77], [0.0, 0.0, -0.77], [-1.539, -3.265, -0.77], [-6.157, -4.354, -0.77], [-4.618, 1.088, -0.77], [-1.539, -2.177, 0.77], [-3.079, -5.442, 0.77], [-4.618, -6.531, 0.77], [-3.079, -1.088, 0.77], [-4.618, 2.177, 0.77], [-6.157, -1.088, 0.77], [-7.696, -2.177, 0.77], [-6.157, 3.265, 0.77], [-4.618, -2.177, 0.77], [-6.157, -5.442, 0.77], [0.0, 0.0, 2.309], [-1.539, -3.265, 2.309], [-3.079, -4.354, 2.309], [-1.539, 1.088, 2.309], [-6.157, -4.354, 2.309], [-4.618, 1.088, 2.309], [-6.157, 0.0, 2.309], [-7.696, -3.265, 2.309], [-3.079, 0.0, 2.309], [-4.618, -3.265, 2.309], [-7.696, -2.177, 3.848], [-6.157, 3.265, 3.848], [-1.539, -2.177, 3.848], [-3.079, -5.442, 3.848], [-4.618, -2.177, 3.848], [-6.157, -5.442, 3.848], [-4.618, 2.177, 3.848], [-6.157, -1.088, 3.848], [-4.618, -6.531, 3.848], [-3.079, -1.088, 3.848], [-6.167, -0.007, 5.4], [-7.693, -3.27, 5.4], [0.0, 0.007, 5.388], [-1.539, -3.268, 5.363], [-3.089, 0.007, 5.39], [-4.613, -3.261, 5.399], [-6.149, -4.349, 5.39], [-4.632, 1.087, 5.384], [-3.076, -4.353, 5.392], [-1.542, 1.086, 5.386], [-1.558, -2.149, 6.873], [-6.16, -5.455, 6.9], [-4.605, 2.172, 6.92], [-3.081, -1.069, 6.914], [-4.627, -6.53, 6.926], [-3.076, -5.47, 6.94], [-6.154, 3.273, 6.929], [-7.701, -2.205, 6.95], [-6.169, -1.116, 6.959], [-4.617, -2.177, 6.967], [-1.554, -3.251, 8.325], [-4.563, 1.053, 8.425], [-3.107, -4.272, 8.465], [-6.215, 0.014, 8.494], [-4.657, -3.251, 8.49], [-4.626, -7.516, 8.524], [-3.011, -0.101, 8.571], [-6.052, -4.529, 8.544], [-0.117, -0.079, 8.535], [-7.697, -3.336, 8.58], [-3.199, -6.496, 9.88], [-6.832, -2.365, 9.952], [-1.543, -2.116, 9.976], [-5.245, 1.761, 10.037], [-5.876, -6.565, 10.257], [-4.391, -2.217, 10.453], [-8.275, -4.633, 10.892], [-2.91, -4.114, 10.96], [-1.435, 0.24, 11.018], [-6.602, -0.248, 11.057], [-5.823, -4.22, 11.358], [-4.221, 0.132, 11.474], [-4.297, -5.939, 12.061], [-8.104, -2.254, 12.091], [-2.746, -1.618, 12.151], [-6.576, 2.11, 12.167], [-4.2, 2.583, 12.639], [-5.745, -1.805, 12.704], [-0.275, 0.11, 13.168], [-1.827, -4.297, 13.184], [-4.169, -3.575, 13.178], [-2.618, 0.796, 13.231], [-7.138, -3.783, 13.749], [-5.597, 0.566, 13.757], [-3.224, -6.23, 14.298], [-1.676, -1.863, 14.344], [-5.59, -5.57, 14.343], [-4.039, -1.213, 14.361], [-7.01, -1.413, 14.877], [-5.461, 2.958, 14.85], [-5.413, -3.144, 15.434], [-3.873, 1.227, 15.427], [-3.089, -3.828, 15.44], [-1.546, 0.547, 15.444], [-8.435, -3.368, 16.03], [-6.883, 0.969, 16.01], [-4.499, -5.841, 16.529], [-2.961, -1.492, 16.531], [-5.298, -0.797, 16.574], [-6.842, -5.128, 16.571], [-2.125, -5.37, 17.098], [-0.593, -1.001, 17.075], [-4.364, -3.451, 17.674], [-2.833, 0.948, 17.646], [-6.727, -2.793, 17.73], [-5.203, 1.566, 17.702], [-1.984, -3.024, 18.146], [-3.508, -7.297, 18.228], [-6.569, -0.368, 18.83], [-8.19, -4.713, 18.845], [-4.222, -1.034, 18.804], [-5.808, -5.371, 18.787]]}}], "notes_on_the_results": {"notes": ["the search could add or remove atoms at the chemical potentials given, as if from a reservoir, and the interface energy includes what that gained; had the two crystals been their only source, with pure elements left over, the same cells would give 2.83 J/m², or less if those elements reacted in turn"]}, "run_times": ["structure search with the learned potential PET-MAD, 3 runs (184 to 206 atoms): 761 to 1,375 s each on 16 vCPUs (AMD EPYC, Intel Xeon).", "r²SCAN relaxation in our DFT code, 3 runs (184 to 206 atoms): 105 to 157 s each on 16 vCPUs (AMD EPYC).", "r²SCAN single point in our DFT code (184 atoms): 518 s on 16 vCPUs (AMD EPYC).", "r²SCAN single point in our DFT code, 2 runs (200 to 206 atoms): 114 to 162 s each on 16 vCPUs (AMD EPYC)."]}